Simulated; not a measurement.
{"formula": "Ba2ScIrO6", "space_group": "Fm-3m", "property": "relaxed structure and formation energy", "method": {"name": "r²SCAN", "program": "our DFT code", "known_error": "On oxides and halides in our tests, it missed measured formation enthalpies by 0.07 eV per atom and volumes by 1% on average. Its competing phases and elements may have used any of our builds. Put on one zero, their energies agreed within 0.13 meV per atom in nine of ten, but about one magnetic run in fifty ended in another state."}, "notes": ["A learned potential took the relaxation's first steps, and DFT finished it. No distortion of lower symmetry was looked for, except any that an order of spins or orbitals brings, so the crystal may be unstable against one.", "The values with spin–orbit coupling rest on a further run, with no atom moved and the spins started along c. All the others leave it out. In our tests on six compounds, our DFT code and VASP differed by 0.01 eV per atom on average in the coupling's effect on the formation energy.", "The hull is built from a list of measured and predicted phases of these elements, in the same method. Most of those were relaxed by a learned potential and then loosely by DFT, which in a few left the potential's cell as it was.", "In our tests the cohesive energies of 22 transition metals missed by 0.4 eV per atom on average, and a compound carries its elements' errors in proportion.", "The states at the Fermi level are averaged over about 0.1 eV.", "The formation energy is relative to bcc Ba, hcp Sc (ferromagnetic in r²SCAN, unlike the real metal; the moments lower that metal by about 40 meV per Sc atom), fcc Ir and O₂ molecules.", "Our list of phases has no other structure of this formula, so none was compared.", "The relaxed crystal is itself among the listed phases, one from the Materials Project.", "Without a U, r²SCAN can turn an insulating oxide or halide with moments into a metal.", "The magnetic orders were compared without spin–orbit coupling, which is strong on Ir, and can change which is lowest.", "r²SCAN can give a metal moments that are too large, or that the real one lacks, and can choose the wrong order."], "caution": "Some of these results are doubtful; see the notes after them.", "values": {"formation_energy_eV_per_atom": -2.645, "energy_above_hull_meV_per_atom": 0, "cohesive_energy_eV_per_atom": 5.87, "band_gap_eV": 0.0, "states_at_fermi_level_per_eV_per_atom": 0.28, "unenhanced_sommerfeld_coefficient_mJ_per_K2_per_mol_of_atoms": 0.67, "density_g_per_cm3": 7.47, "volume_Å3_per_atom": 13.51, "magnetic_order": "ferromagnetic", "kind_of_order_is_decided_in_this_method": true, "net_moment_μB_per_formula_unit": 2.0, "formation_energy_with_spin_orbit_eV_per_atom": -2.659, "band_gap_with_spin_orbit_eV": 0.0, "states_at_fermi_level_with_spin_orbit_per_eV_per_atom": 0.26, "dimensions_of_bonding": 3, "is_polar": false, "nearest_neighbours_Å": {"Ir–O": 1.97, "Sc–O": 2.1, "Ba–O": 2.88}, "neighbours": {"Ba": "12 O at 2.88 Å [BaO₁₂ cuboctahedron]", "Sc": "6 O at 2.10 Å [ScO₆ octahedron]", "Ir": "6 O at 1.97 Å [IrO₆ octahedron]", "O": "1 Ir at 1.97 Å, 1 Sc at 2.10 Å (Ir–O–Sc 180°) and 4 Ba at 2.88 Å"}, "shortest_distances_of_other_pairs_Å": {"Ba–Sc": 3.53, "Ba–Ir": 3.53}, "lowest_mixture_of_other_formulas": [{"formula": "Ba4ScIr3O12", "space_group": "R-3m", "share_of_atoms": 0.4, "formation_energy_eV_per_atom": -2.246, "structure_is_by_analogy": true}, {"formula": "Ba2IrO5", "space_group": "Pnma", "share_of_atoms": 0.32, "formation_energy_eV_per_atom": -2.066, "structure_is_from": "Alexandria"}, {"formula": "BaSc2O4", "space_group": "C2/c", "share_of_atoms": 0.28, "formation_energy_eV_per_atom": -3.602, "structure_is_from": "the Materials Project"}], "energy_above_that_mixture_meV_per_atom": -76}, "structure": {"cell": {"a": 8.145}, "sites": [["Ba", "8c", 0.25, 0.25, 0.25], ["Sc", "4a", 0, 0, 0], ["Ir", "4b", 0.5, 0.5, 0.5], ["O", "24e", 0.2577, 0, 0]], "relaxed_in": "r²SCAN", "before_relaxation": {"source": "a calculated one from the Materials Project", "space_group": "Fm-3m", "cell": {"a": 8.236}, "sites": [["Ba", "8c", 0.25, 0.25, 0.25], ["Sc", "4a", 0, 0, 0], ["Ir", "4b", 0.5, 0.5, 0.5], ["O", "24e", 0.2572, 0, 0]]}}, "notes_on_the_results": {"notes": ["Through its 12 O, Ba shares faces with 6 Ba, 4 Sc and 4 Ir, and corners with 12 Ba. Through its 6 O, Sc shares faces with 8 Ba, and corners with 6 Ir. Through its 6 O, Ir shares faces with 8 Ba, and corners with 6 Sc.", "The Ir ions lie on a symmetry axis and, by a rough count from the net moment, may have their d level partly filled. Uniform strains that split it led to no clearly lower state, but no run started from a Jahn–Teller distortion that alternates from ion to ion. So r²SCAN could have missed a gap that needs such a distortion, or an order of the orbitals or charges.", "It has no gap, as the valence and conduction bands overlap, by at least 0.55 eV.", "With spin–orbit coupling it has no gap, as the valence and conduction bands, of both spins together, overlap by at least 0.42 eV. Without it there is none, as they overlap by at least 0.55 eV. The two overlaps come from different k-points, so a change in them needn't all be the coupling's.", "By the formula's charges, its Ir has four 5d electrons, and in an octahedron spin–orbit coupling usually leaves such an ion with no moment (J = 0). So the real crystal may well have no moments on Ir, and no order of them. In our tests K₂OsBr₆ and Ba₂YIrO₆ kept their moments even with the coupling, though both are really non-magnetic (Warzanowski et al., doi:10.1103/PhysRevB.108.125120, 2023; and Hammerath et al., arXiv:1707.06027, 2017)."]}, "run_times": {"relaxation_and_ground_state": ["The learned potential PET-MAD, first guess at the structure, which DFT may not use (10 atoms): 20 s on 4 vCPUs (Intel Xeon).", "Our DFT code, r²SCAN single point, 14 runs: from 7 s (10 atoms, 4×4×4 k-mesh, spin-polarised) to 26 s (20 atoms, 108 k-points, spin-polarised, light settings) on 4 vCPUs (AMD EPYC), summing to 3.1 min.", "Our DFT code, r²SCAN single point, 3 runs (spin-polarised): from 20 s (40 atoms, 64 k-points, light settings) to 74 s (40 atoms, 256 k-points) on 16 vCPUs (AMD EPYC), summing to 2.0 min.", "Our DFT code, r²SCAN relaxation, 4 runs (spin-polarised): from 8 s (10 atoms, 7×7×7 k-mesh, 4 steps) to 43 s (40 atoms, 100 k-points, 5 steps) on 16 vCPUs (AMD EPYC), summing to 1.8 min.", "Our DFT code, r²SCAN single point with band energies, 2 runs (10 atoms, 1,024 k-points, spin-polarised): 14 s (bands at 72 k-points) and 14 s (bands at 200 k-points) on 16 vCPUs (AMD EPYC).", "Our DFT code, r²SCAN single point with band energies, 3 runs (10 atoms, 1,024 k-points, spin-polarised): from 18 s (bands at 9 k-points) to 28 s (bands at 15 k-points) on 4 vCPUs (AMD EPYC), summing to 68 s.", "Our DFT code, r²SCAN single point with density of states (10 atoms, 5×5×5 k-mesh, 10×10×10 k-mesh for the density of states, spin-polarised): 16 s on 4 vCPUs (AMD EPYC).", "Our DFT code, r²SCAN+SOC single point with density of states (10 atoms, 5×5×5 k-mesh, 10×10×10 k-mesh for the density of states): 48 s on 16 vCPUs (AMD EPYC).", "Our DFT code, r²SCAN+SOC single point with band energies (10 atoms, 5×5×5 k-mesh, bands at 14 k-points): 62 s on 4 vCPUs (AMD EPYC).", "Together these used 1.7 vCPU-hours."]}}